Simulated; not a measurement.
{"material": "GaSe-type GaInS₂ (S–Ga–In–S from the bottom) on ZrS₂, parallel", "series": ["One layer on ZrS₂, parallel, on a common lattice: the upper layer changes", "GaSe-type GaInS₂ (S–Ga–In–S from the bottom) on one layer, parallel, on a common lattice: the lower layer changes"], "method": "Plane-wave PAW DFT in VASP, with static nuclei and a dipole correction, for a free-standing stack. It's relaxed in r²SCAN+rVV10 at 480 eV and 12×12 k-points, and again in each of rev-vdW-DF2, optB86b-vdW and LDA, on that method's own lattice. The layers are strained to one lattice, at which their tensions cancel, so there is no moiré. HSE06-D3(BJ) gives single points on the r²SCAN+rVV10 structures, at 350 eV and 9×9 k-points. Levels are generalised Kohn–Sham ones, on the mesh and the lines of symmetry, or for HSE06 on its mesh and at the main method's edges and valleys. Spin–orbit coupling is left out unless it's named, and starts with spin were tried in r²SCAN+rVV10. Each layer's type of structure is assumed, and it may never have been made in that form. The whole upper layer is shifted along the cell's long diagonal, and at each shift only its mean place in the plane is held. Each stacking keeps its symmetry, which in the hollows is threefold. Barriers and stresses are read from a Fourier series through those energies and slopes. Real bilayers switch by moving their walls, so the barrier gives no coercive field. The FFT grids are set by hand, so that compared runs share them, and VASP warns wherever one is under its accurate size.", "definitions": "In the eclipsed stacking the facing anions lie over each other, and the hollow ones are a third and two thirds of the cell's long diagonal from it. A stacking's letters are its planes' sites from the bottom, with capitals for the anions and a space between layers. Two layers are parallel if the sites run the same way from the first plane of each to its second. The binding energy is against the layers alone on the same lattice, per area of one interface, and a spacing is between the facing planes of atoms. The potential's step is the electrostatic potential in the vacuum above less that below, and so is positive where the dipole points up. An electron's vacuum level is that much higher below than above. The polarisation is the dipole per area, which is ε₀ times the step. The moved electrons are those that cross the middle of a gap as the layers are put together.", "known_errors": ["Against measurements, r²SCAN+rVV10's mean absolute error, as a share of their mean, is 16% for the steps of BN's and four dichalcogenides' parallel stacks of 2 to 6 layers (chiefly Wang et al., arXiv:2108.07659, and Cao et al., arXiv:2407.20303; 14 values, mostly too low; 18% in changes between like cases, with 13 of 16 the right way; mark met); 2.8% for a BN bilayer's steps up to 1.7 GPa (arXiv:2609.30491; 5 values, mostly too high; 13% in changes between like cases, with 10 of 10 the right way; mark met); 6% for the splittings at K between the layers of WSe₂ (2 values; 36% in changes between like cases, with 1 of 1 the right way; mark met); 7% for bilayers' shear modes (10 values, mostly too low; 29% in changes between like cases, with 4 of 4 the right way; mark met); 6% for their breathing modes (7 values, mostly too low; 48% in changes between like cases, with 5 of 5 the right way; mark met); 51% for a shear wall's width in WS₂ (Weston et al., arXiv:1911.12664, who don't define it; 1 value, too high; mark missed); 0.3% for hexagonal layers' lattice constants, against their bulk crystals' (11 values, mostly too high; 2.2% in changes between like cases, with 53 of 53 the right way; mark met); 1.6% for the distances between layers' middles, against their bulk crystals' (13 values, mostly too high; 3.4% in changes between like cases, with 67 of 67 the right way; mark met). The marks are our own, and were set beforehand.", "Barriers and binding energies weren't checked against measurements. In an early sample of these bilayers, the bridge's energy differs from the RPA's by 6% (40 cases, and 30% at worst) in r²SCAN+rVV10, and by 77% (40 cases, mostly above, and 124% at worst) in HSE06-D3(BJ). Neither the RPA nor HSE06-D3(BJ) has its own spacings, on which that energy depends steeply.", "The LDA has no long-range dispersion. Its binding energies in an early sample of bilayers differ from r²SCAN+rVV10's by 34% (144 cases, mostly below, and 50% at worst).", "In an early sample, Quantum ESPRESSO differs from VASP by 7% (47 cases, mostly below, and at worst −9.9 against +1.9 mV) in the step, and 11% (56 cases, mostly below, and 18% at worst) in the bridge's energy. Each such percentage is the sum of the differences' sizes over the sum of the values'. A later case can differ by more than the sample's worst.", "A Janus layer's own step differs between the codes through Quantum ESPRESSO's potentials, which were made for PBE. In one MoSSe layer its step is 11% under VASP's with PseudoDojo's and 5% over with SG15's, while harder potentials move VASP's by under 2%.", "Band edges and gaps weren't checked against measurements. These methods' gaps, HSE06's included, are usually under a free layer's quasiparticle gap."], "layers_from_the_bottom": [{"layer": "ZrS₂", "structure": "octahedral (T)", "r²SCAN+rVV10": {"own_lattice_constant_A": 3.677, "strain_percent": 0.45, "size_of_its_own_step_V": 0.0}}, {"layer": "GaSe-type GaInS₂ (S–Ga–In–S from the bottom)", "structure": "of GaSe's type", "r²SCAN+rVV10": {"own_lattice_constant_A": 3.709, "strain_percent": -0.44, "size_of_its_own_step_V": 0.424}}], "symmetry": "The two hollow stackings aren't related by symmetry, so they can differ in energy, and their dipoles needn't be opposite.", "lattice_constant_A": {"r²SCAN+rVV10": 3.693, "rev-vdW-DF2": 3.695, "optB86b-vdW": 3.688, "LDA": 3.634}, "binding_energy_in_the_lower_hollow_meV_per_A2": {"r²SCAN+rVV10": 16.12, "LDA": 11.28}, "stackings": {"first hollow": {"sites": "AbC AbbA", "spacing_A": {"r²SCAN+rVV10": 3.035, "rev-vdW-DF2": 2.96, "optB86b-vdW": 2.964, "LDA": 2.8}, "potential's_step_mV": {"r²SCAN+rVV10": -397.2, "rev-vdW-DF2": -351.5, "optB86b-vdW": -360.8, "LDA": -364.2, "HSE06-D3(BJ)": -445.8}, "upward_force_left_on_the_upper_layer_eV_per_A_per_cell": {"HSE06-D3(BJ)": -0.082}, "electrons_moved_up_1e12_per_cm2": {"r²SCAN+rVV10": [-0.78]}, "shear_mode_of_rigid_layers_per_cm": {"r²SCAN+rVV10": 18.7, "rev-vdW-DF2": 19.3, "optB86b-vdW": 19.3, "LDA": 21.5}, "breathing_mode_of_rigid_layers_per_cm": {"r²SCAN+rVV10": 33.7, "rev-vdW-DF2": 34.2, "optB86b-vdW": 34.2, "LDA": 37.1}, "gap_eV": {"r²SCAN+rVV10": 1.079, "rev-vdW-DF2": 0.863, "rev-vdW-DF2 with spin–orbit coupling": 0.857, "optB86b-vdW": 0.869, "LDA": 0.706, "HSE06": 1.541}, "valence_and_conduction_edges_against_the_vacuum_above_eV": {"r²SCAN+rVV10": [-6.757, -5.678], "rev-vdW-DF2": [-6.678, -5.815], "rev-vdW-DF2 with spin–orbit coupling": [-6.671, -5.814], "optB86b-vdW": [-6.661, -5.792], "LDA": [-6.625, -5.92], "HSE06": [-7.072, -5.531]}, "their_places": {"r²SCAN+rVV10": ["0.21 of the way from Γ to K, with 13% and 87% on the layers from the bottom", "M, with 99% and 1% on the layers from the bottom"], "rev-vdW-DF2 with spin–orbit coupling": ["0.17 of the way from Γ to K, with 18% and 82% on the layers from the bottom", "M, with 98% and 2% on the layers from the bottom"], "HSE06": ["0.21 of the way from Γ to K, with 12% and 88% on the layers from the bottom", "M, with 99% and 1% on the layers from the bottom"]}}, "second hollow": {"sites": "AbC BccB", "energy_over_the_first_hollow_meV_per_cell": {"r²SCAN+rVV10": 11.94, "optB86b-vdW": 17.39, "LDA": 24.33, "HSE06-D3(BJ)": 19.79}, "spacing_A": {"r²SCAN+rVV10": 3.143, "rev-vdW-DF2": 3.085, "optB86b-vdW": 3.089, "LDA": 2.968}, "potential's_step_mV": {"r²SCAN+rVV10": -399.9, "rev-vdW-DF2": -348.7, "optB86b-vdW": -361.6, "LDA": -361.6, "HSE06-D3(BJ)": -443.1}, "upward_force_left_on_the_upper_layer_eV_per_A_per_cell": {"HSE06-D3(BJ)": -0.081}, "electrons_moved_up_1e12_per_cm2": {"r²SCAN+rVV10": [-0.89]}, "shear_mode_of_rigid_layers_per_cm": {"r²SCAN+rVV10": 14.4, "rev-vdW-DF2": 13.7, "optB86b-vdW": 13.9, "LDA": 13.4}, "breathing_mode_of_rigid_layers_per_cm": {"r²SCAN+rVV10": 33.2, "rev-vdW-DF2": 33.6, "optB86b-vdW": 33.5, "LDA": 34.3}, "gap_eV": {"r²SCAN+rVV10": 1.111, "rev-vdW-DF2": 0.909, "rev-vdW-DF2 with spin–orbit coupling": 0.904, "optB86b-vdW": 0.912, "LDA": 0.782, "HSE06": 1.58}, "valence_and_conduction_edges_against_the_vacuum_above_eV": {"r²SCAN+rVV10": [-6.777, -5.666], "rev-vdW-DF2": [-6.703, -5.794], "rev-vdW-DF2 with spin–orbit coupling": [-6.697, -5.793], "optB86b-vdW": [-6.686, -5.775], "LDA": [-6.669, -5.887], "HSE06": [-7.093, -5.514]}, "their_places": {"r²SCAN+rVV10": ["0.21 of the way from Γ to K, with 12% and 88% on the layers from the bottom", "M, with 99% and 1% on the layers from the bottom"], "rev-vdW-DF2 with spin–orbit coupling": ["0.21 of the way from Γ to K, with 16% and 84% on the layers from the bottom", "M, with 99% and 1% on the layers from the bottom"], "HSE06": ["0.21 of the way from Γ to K, with 11% and 89% on the layers from the bottom", "M, with 99% and 1% on the layers from the bottom"]}}, "bridge": {"sites": "midway between the hollows", "energy_over_the_first_hollow_meV_per_cell": {"r²SCAN+rVV10": 20.43, "LDA": 27.69, "HSE06-D3(BJ)": 31.2}, "spacing_A": {"r²SCAN+rVV10": 3.198, "LDA": 3.0}, "potential's_step_mV": {"r²SCAN+rVV10": -377.0, "LDA": -328.0, "HSE06-D3(BJ)": -424.4}, "upward_force_left_on_the_upper_layer_eV_per_A_per_cell": {"HSE06-D3(BJ)": -0.08}}, "eclipsed": {"sites": "AbC CaaC", "energy_over_the_first_hollow_meV_per_cell": {"r²SCAN+rVV10": 74.65, "optB86b-vdW": 78.15, "LDA": 71.71, "HSE06-D3(BJ)": 111.55}, "spacing_A": {"r²SCAN+rVV10": 3.687, "rev-vdW-DF2": 3.585, "optB86b-vdW": 3.582, "LDA": 3.495}, "potential's_step_mV": {"r²SCAN+rVV10": -306.8, "rev-vdW-DF2": -232.2, "optB86b-vdW": -244.9, "LDA": -213.0, "HSE06-D3(BJ)": -358.4}, "upward_force_left_on_the_upper_layer_eV_per_A_per_cell": {"HSE06-D3(BJ)": -0.074}}}, "sliding_between_the_hollows": {"change_in_the_step_from_the_first_to_the_second_mV": {"r²SCAN+rVV10": -2.7, "rev-vdW-DF2": 2.8, "optB86b-vdW": -0.8, "LDA": 2.6, "HSE06-D3(BJ)": 2.7}, "half_the_change_in_polarisation_pC_per_m": {"r²SCAN+rVV10": 0.012, "rev-vdW-DF2": 0.013, "optB86b-vdW": 0.004, "LDA": 0.011, "HSE06-D3(BJ)": 0.012}, "methods_agree_on_that_change's_sign": "no", "methods_agree_on_the_lower_hollow": "yes", "barrier_from_the_lower_hollow_meV_per_cell": {"r²SCAN+rVV10": 20.84, "LDA": 29.5}, "barrier_from_the_lower_hollow_meV_per_A2": {"r²SCAN+rVV10": 1.764, "LDA": 2.58}, "barrier_from_the_higher_hollow_meV_per_cell": {"r²SCAN+rVV10": 8.89, "LDA": 5.17}, "largest_shear_stress_out_of_the_lower_hollow_MPa": {"r²SCAN+rVV10": 389.0, "optB86b-vdW": 432.0, "LDA": 530.0}}, "r²SCAN+rVV10_along_the_long_diagonal": {"shift_from_the_eclipsed_stacking_A": [0.0, 1.066, 2.132, 2.665, 3.198, 3.731, 4.264, 5.331], "energy_meV_per_cell": [74.65, 47.84, 0.0, 10.56, 20.43, 17.72, 11.94, 49.13], "spacing_A": [3.687, 3.417, 3.035, 3.116, 3.198, 3.179, 3.143, 3.435], "potential's_step_mV": [-306.8, -328.8, -397.2, -382.4, -377.0, -389.3, -399.9, -336.5]}, "r²SCAN+rVV10_structure_in_the_first_hollow": {"cell_A": [[3.1984, -1.8466, 0.0], [3.1984, 1.8466, 0.0], [0.0, 0.0, 25.0]], "fractional_positions": {"S": "0.0000 0.0000 0.2829; 0.6667 0.6667 0.3978; 0.0000 0.0000 0.5192; 0.0000 0.0000 0.7160", "Zr": "0.3333 0.3333 0.3403", "Ga": "0.3333 0.3333 0.5603", "In": "0.3333 0.3333 0.6650"}}, "run_times": ["r²SCAN+rVV10 relaxation in VASP, 10 runs (3 to 4 atoms): 58 to 598 s each on 8 vCPUs (AMD EPYC, Intel Xeon).", "r²SCAN+rVV10 relaxation in VASP, 10 runs (4 to 7 atoms): 334 to 1,567 s each on 16 vCPUs (AMD EPYC, Intel Xeon).", "r²SCAN+rVV10 single point and bands in VASP, 2 runs (7 atoms): 273 to 332 s each on 32 vCPUs (AMD EPYC).", "r²SCAN+rVV10 single points in VASP, 2 runs (7 atoms): 689 to 783 s each on 16 vCPUs (AMD EPYC, Intel Xeon).", "rev-vdW-DF2 relaxation in VASP, 13 runs (3 to 7 atoms): 32 to 438 s each on 8 vCPUs (AMD EPYC, Intel Xeon).", "rev-vdW-DF2 relaxation in VASP, 5 runs (7 atoms): 305 to 549 s each on 16 vCPUs (AMD EPYC, Intel Xeon).", "rev-vdW-DF2 single point and bands in VASP, 2 runs (7 atoms): 247 to 266 s each on 16 vCPUs (AMD EPYC).", "rev-vdW-DF2 single point and bands with spin–orbit coupling in VASP, 2 runs (7 atoms): 853 to 1,023 s each on 32 vCPUs (AMD EPYC, Intel Xeon).", "rev-vdW-DF2 single points in VASP, 2 runs (7 atoms): 573 to 604 s each on 8 vCPUs (AMD EPYC).", "optB86b-vdW relaxation in VASP, 13 runs (3 to 7 atoms): 43 to 622 s each on 8 vCPUs (AMD EPYC, Intel Xeon).", "optB86b-vdW relaxation in VASP, 5 runs (7 atoms): 341 to 537 s each on 16 vCPUs (AMD EPYC, Intel Xeon).", "optB86b-vdW single point and bands in VASP, 2 runs (7 atoms): 115 to 196 s each on 16 vCPUs (AMD EPYC, Intel Xeon).", "optB86b-vdW single points in VASP, 2 runs (7 atoms): 542 to 565 s each on 8 vCPUs (AMD EPYC, Intel Xeon).", "LDA relaxation in VASP, 13 runs (3 to 7 atoms): 25 to 332 s each on 8 vCPUs (AMD EPYC, Intel Xeon).", "LDA relaxation in VASP, 5 runs (7 atoms): 330 to 549 s each on 16 vCPUs (AMD EPYC, Intel Xeon).", "LDA single point and bands in VASP, 2 runs (7 atoms): 171 to 266 s each on 16 vCPUs (AMD EPYC).", "LDA single points in VASP, 2 runs (7 atoms): 504 to 595 s each on 8 vCPUs (AMD EPYC).", "HSE06-D3(BJ) single point in VASP, 4 runs (7 atoms): 797 to 2,473 s each on 32 vCPUs (AMD EPYC, Intel Xeon).", "r²SCAN+rVV10 single points with spin in VASP, 2 runs (7 atoms): 446 to 566 s each on 16 vCPUs (AMD EPYC).", "r²SCAN+rVV10 single points of the layers, together and alone, in VASP, 2 runs (7 atoms): 206 to 326 s each on 16 vCPUs (AMD EPYC, Intel Xeon).", "r²SCAN+rVV10 relaxation in VASP (7 atoms): 1,081 s on 32 vCPUs (AMD EPYC)."]}